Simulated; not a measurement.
{"material": "Ni(111) on NbSi₂(11−21) (C40 structure)", "family": "metal films on ceramics with which they would react", "design": {"metal": "Ni(111)", "substrate": "NbSi2(11-21)"}, "interface": "Ni(111) on NbSi₂(11−21) (C40 structure)", "metal_structure": "fcc", "model": "A clean film on a clean face, at 0 K. It is strained to a common cell with at least six of its atoms to a layer, and never to a smaller one or a multiple of that, even where the two lattices match, so it usually meets the face at many different sites. The work of adhesion is the work to part them, or twice the metal's surface energy if that is less. The contact angle follows from it by the Young–Dupré equation.", "method": "r²SCAN+rVV10 with PAW at 450 eV, in the DFT code. The learned potential PET-MAD searched for the face's reconstruction and the film's placing, and DFT relaxed the lowest that it found, with the ceramic's lower half held and the film's outer layers rigid. There is no dipole correction. Each material's crystal and surface energy, and an insulator's band edges, were calculated once beforehand, and aren't among this design's timed runs.", "check_against_measurements": {"summary": "This method failed its check. On 45 pairs that would react, changes in the work of adhesion were 1.3 J/m² from those of liquid drops, mostly read at second hand, where 0.45 was allowed and predicting none gives 0.94. Under half of the large changes had the right sign. The drops' works were divided by 0.78, for temperature. A real drop lies on the products of its reaction, while this film lies on the unreacted crystal. The angle was not scored, and the height and any barrier are unchecked.", "properties": {}}, "known_limit": "The work to part is the strained film's, while the metal's surface energy is the unstrained one. The contact angle, the cap on the work of adhesion and any interface energy therefore mix the two, and may be biased where the strain changes the film's area by over 5%, as it does in this cell. The size of that bias wasn't calculated.", "warnings": ["The pair was screened for reactions by a potential with no spin, which can miss this metal's."], "work_of_adhesion_J_per_m2": 4.3, "work_to_part_J_per_m2": 4.3, "work_to_part_before_sides_relax_J_per_m2": 4.94, "work_to_part_by_PET_MAD_J_per_m2": 4.36, "given_back_as_sides_relax_J_per_m2": {"film": 0.53, "ceramic": 0.11}, "contact_angle_degrees": 42, "metal_surface_energy_J_per_m2": 2.47, "ceramic_surface_energy_mean_of_both_faces_J_per_m2": 2.28, "first_layer_above_highest_ceramic_atom_angstrom": 1.78, "first_layer_to_nearest_ceramic_atom": {"Ni–Si": {"least_angstrom": 2.2, "mean_angstrom": 2.53, "film_atoms": 12, "film_atoms_near_the_least": 9, "near_means_within_angstrom": 0.35}, "Ni–Nb": {"least_angstrom": 2.36, "mean_angstrom": 2.89, "film_atoms": 12, "film_atoms_near_the_least": 4, "near_means_within_angstrom": 0.35}}, "in_the_top_angstrom_of_a_cell_of_the_bare_face": "6 Si and 3 Nb", "area_angstrom2": 58.0, "film_principal_strains": [-0.0242, -0.048], "angle_as_laid_between_film_shortest_in_plane_bond_and_face_shortest_repeat_degrees": 30.0, "k_mesh": [4, 4, 1], "crystals": ["NbSi₂ is indexed in P6222, with a = 4.783 Å, c = 6.579 Å, as DFT relaxed it. It started from the Crystallography Open Database's entry 1532204, which PET-MAD relaxed first."], "structure_relaxed_by_PET_MAD": {"cell_angstrom": [[3.915, 7.13, 0.0], [-8.134, 0.0, 0.0], [0.0, 0.0, 26.389]], "elements": ["Si", "Nb", "Si", "Si", "Si", "Nb", "Si", "Nb", "Si", "Si", "Nb", "Si", "Si", "Si", "Nb", "Si", "Nb", "Si", "Si", "Nb", "Si", "Si", "Si", "Nb", "Si", "Nb", "Si", "Si", "Nb", "Si", "Nb", "Si", "Si", "Si", "Nb", "Si", "Ni", "Ni", "Ni", "Ni", "Ni", "Ni", "Ni", "Ni", "Ni", "Ni", "Ni", "Ni", "Ni", "Ni", "Ni", "Ni", "Ni", "Ni", "Ni", "Ni", "Ni", "Ni", "Ni", "Ni", "Ni", "Ni", "Ni", "Ni", "Ni", "Ni", "Ni", "Ni", "Ni", "Ni", "Ni", "Ni", "Ni", "Ni", "Ni", "Ni", "Ni", "Ni", "Ni", "Ni", "Ni", "Ni", "Ni", "Ni"], "positions_angstrom": [[1.046, 4.636, 5.5], [-0.319, 7.033, 5.618], [-5.498, 2.264, 5.646], [-3.951, 4.312, 5.845], [-2.409, 1.698, 5.892], [2.772, 6.521, 5.936], [-1.365, 4.823, 6.196], [0.046, 2.428, 6.349], [-6.748, 0.116, 6.238], [-4.27, 1.526, 7.702], [-5.663, 3.879, 7.78], [1.094, 6.215, 7.817], [-1.043, 0.904, 8.132], [-3.922, 5.809, 8.062], [-2.459, 3.388, 8.029], [-6.728, 1.596, 8.445], [-1.406, 6.388, 8.499], [0.0, 4.05, 8.552], [2.457, 5.494, 9.945], [-2.855, 0.729, 10.016], [-4.197, 3.096, 10.036], [-2.447, 4.921, 10.355], [-1.097, 2.653, 10.351], [-7.804, 0.196, 10.392], [-0.0, 5.565, 10.694], [1.4, 3.238, 10.754], [-5.351, 0.907, 10.84], [-2.822, 2.38, 12.113], [-4.212, 4.695, 12.23], [2.529, 7.062, 12.274], [-1.104, 4.248, 12.664], [0.268, 1.794, 12.624], [-2.533, 6.597, 12.721], [-5.393, 2.438, 12.885], [-3.906, 0.082, 12.908], [1.42, 4.838, 12.916], [-1.613, 8.62, 14.849], [-1.56, 6.286, 14.807], [-3.642, 7.513, 14.523], [-3.555, 5.132, 14.719], [0.351, 9.877, 14.245], [-5.758, 8.692, 13.92], [-5.668, 6.296, 14.431], [-1.674, 11.049, 14.71], [-7.57, 7.584, 15.142], [-7.716, 5.129, 14.859], [-3.751, 9.868, 14.721], [-5.829, 10.947, 15.013], [-1.015, 9.927, 16.802], [-0.974, 7.546, 16.914], [-3.048, 8.719, 16.811], [-3.011, 6.39, 16.799], [0.942, 11.149, 16.865], [-5.062, 9.904, 16.897], [-5.092, 7.579, 16.544], [-4.998, 5.199, 16.743], [-7.078, 8.826, 16.917], [-7.018, 6.325, 16.929], [-3.065, 11.088, 16.824], [-9.064, 5.173, 16.889], [-0.381, 11.142, 18.887], [-0.33, 8.766, 18.887], [-2.389, 9.954, 18.887], [-2.338, 7.577, 18.887], [-2.288, 5.201, 18.887], [-4.448, 11.142, 18.887], [-4.397, 8.766, 18.887], [-4.347, 6.389, 18.887], [-6.456, 9.954, 18.887], [-6.406, 7.577, 18.887], [-6.355, 5.201, 18.887], [-8.414, 6.389, 18.887], [-1.686, 8.766, 20.889], [-1.635, 6.389, 20.889], [-3.694, 7.577, 20.889], [-3.643, 5.201, 20.889], [0.322, 9.954, 20.889], [-5.753, 8.766, 20.889], [-5.702, 6.389, 20.889], [-1.737, 11.142, 20.889], [-7.761, 7.577, 20.889], [-7.71, 5.201, 20.889], [-3.745, 9.954, 20.889], [-5.804, 11.142, 20.889]]}, "structure_relaxed_by_DFT": {"cell_angstrom": [[3.915, 7.13, 0.0], [-8.134, 0.0, 0.0], [0.0, 0.0, 26.389]], "elements": ["Si", "Nb", "Si", "Si", "Si", "Nb", "Si", "Nb", "Si", "Si", "Nb", "Si", "Si", "Si", "Nb", "Si", "Nb", "Si", "Si", "Nb", "Si", "Si", "Si", "Nb", "Si", "Nb", "Si", "Si", "Nb", "Si", "Nb", "Si", "Si", "Si", "Nb", "Si", "Ni", "Ni", "Ni", "Ni", "Ni", "Ni", "Ni", "Ni", "Ni", "Ni", "Ni", "Ni", "Ni", "Ni", "Ni", "Ni", "Ni", "Ni", "Ni", "Ni", "Ni", "Ni", "Ni", "Ni", "Ni", "Ni", "Ni", "Ni", "Ni", "Ni", "Ni", "Ni", "Ni", "Ni", "Ni", "Ni", "Ni", "Ni", "Ni", "Ni", "Ni", "Ni", "Ni", "Ni", "Ni", "Ni", "Ni", "Ni"], "positions_angstrom": [[1.046, 4.636, 5.5], [-0.319, 7.033, 5.618], [-5.498, 2.264, 5.646], [-3.951, 4.312, 5.845], [-2.409, 1.698, 5.892], [2.772, 6.521, 5.936], [-1.365, 4.823, 6.196], [0.046, 2.428, 6.349], [-6.748, 0.116, 6.238], [-4.27, 1.526, 7.702], [-5.663, 3.879, 7.78], [1.094, 6.215, 7.817], [-1.043, 0.904, 8.132], [-3.922, 5.809, 8.062], [-2.459, 3.388, 8.029], [-6.728, 1.596, 8.445], [-1.406, 6.388, 8.499], [0.0, 4.05, 8.552], [2.46, 5.489, 9.958], [-2.844, 0.731, 10.02], [-4.213, 3.099, 10.034], [-2.444, 4.916, 10.374], [-1.108, 2.662, 10.377], [-7.809, 0.202, 10.42], [-0.004, 5.572, 10.675], [1.394, 3.226, 10.765], [-5.339, 0.897, 10.803], [-2.843, 2.39, 12.147], [-4.236, 4.712, 12.219], [2.516, 7.096, 12.281], [-1.08, 4.255, 12.656], [0.311, 1.786, 12.664], [-2.534, 6.592, 12.74], [-5.345, 2.427, 12.861], [-3.904, 0.072, 12.868], [1.416, 4.83, 12.916], [-1.621, 8.654, 14.857], [-1.556, 6.322, 14.846], [-3.64, 7.526, 14.592], [-3.558, 5.158, 14.747], [0.358, 9.897, 14.337], [-5.744, 8.722, 13.98], [-5.665, 6.306, 14.446], [-1.682, 11.063, 14.745], [-7.573, 7.593, 15.133], [-7.709, 5.151, 14.888], [-3.763, 9.889, 14.791], [-5.832, 11.0, 15.024], [-1.02, 9.923, 16.831], [-0.967, 7.544, 16.932], [-3.046, 8.726, 16.857], [-3.001, 6.386, 16.845], [0.949, 11.134, 16.9], [-5.075, 9.907, 16.917], [-5.081, 7.566, 16.628], [-4.992, 5.197, 16.789], [-7.085, 8.805, 16.939], [-7.028, 6.334, 16.948], [-3.066, 11.095, 16.864], [-9.068, 5.164, 16.916], [-0.382, 11.133, 18.92], [-0.331, 8.756, 18.92], [-2.39, 9.945, 18.92], [-2.339, 7.568, 18.92], [-2.288, 5.191, 18.92], [-4.449, 11.133, 18.92], [-4.398, 8.756, 18.92], [-4.347, 6.38, 18.92], [-6.457, 9.945, 18.92], [-6.406, 7.568, 18.92], [-6.356, 5.191, 18.92], [-8.414, 6.38, 18.92], [-1.687, 8.756, 20.922], [-1.636, 6.38, 20.922], [-3.695, 7.568, 20.922], [-3.644, 5.192, 20.922], [0.322, 9.945, 20.922], [-5.754, 8.756, 20.922], [-5.703, 6.38, 20.922], [-1.738, 11.133, 20.922], [-7.762, 7.568, 20.922], [-7.711, 5.192, 20.922], [-3.746, 9.945, 20.922], [-5.805, 11.133, 20.922]]}, "notes_on_the_results": {"warnings": ["By PET-MAD's energies of known phases, these two would react, by 0.43 eV an atom. This is their contact before any new phase has grown."]}, "run_times": ["search of a film's placings with PET-MAD (84 atoms): 62 s on 16 vCPUs (Intel Xeon).", "r²SCAN+rVV10 relaxation of a slab, 5 runs (36 to 84 atoms): 49 to 2,567 s each on 16 vCPUs (AMD EPYC)."]}